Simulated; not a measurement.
{"formula": "TlSrIO6", "space_group": "P-31c", "property": "relaxed structure and formation energy", "method": {"name": "r²SCAN", "program": "our DFT code", "known_error": "On oxides and halides in our tests, it missed measured formation enthalpies by 0.07 eV per atom and volumes by 1% on average. Its competing phases and elements may have used any of our builds. Put on one zero, their energies agreed within 0.13 meV per atom in nine of ten, but about one magnetic run in fifty ended in another state."}, "notes": ["A learned potential took the relaxation's first steps, and DFT finished it. No distortion of lower symmetry was looked for, except any that an order of spins or orbitals brings, so the crystal may be unstable against one.", "The values with spin–orbit coupling rest on a further run, with no atom moved. All the others leave it out. In our tests on six compounds, our DFT code and VASP differed by 0.01 eV per atom on average in the coupling's effect on the formation energy.", "The hull is built from a list of measured and predicted phases of these elements, in the same method. Most of those were relaxed by a learned potential and then loosely by DFT, which in a few left the potential's cell as it was.", "Without spin–orbit coupling, which lowers free atoms of Tl, Pb, Bi and Po, the cohesive energy is too high.", "The gap in r²SCAN is typically 20 to 30% too narrow, by our tests."], "values": {"formation_energy_eV_per_atom": -1.207, "energy_above_hull_meV_per_atom": 0, "cohesive_energy_eV_per_atom": 3.67, "band_gap_eV": 2.2, "gap_is_direct": false, "least_direct_gap_eV": 2.24, "density_g_per_cm3": 6.22, "volume_Å3_per_atom": 15.27, "magnetic_order": "none", "formation_energy_with_spin_orbit_eV_per_atom": -1.186, "band_gap_with_spin_orbit_eV": 2.2, "least_direct_gap_with_spin_orbit_eV": 2.22, "dimensions_of_bonding": 3, "is_polar": false, "nearest_neighbours_Å": {"I–O": 1.89, "Tl–O": 2.26, "Sr–O": 2.54}, "neighbours": {"Tl": "6 O at 2.26 Å [TlO₆ octahedron, angles 71 to 99°]", "Sr": "6 O at 2.54 Å [SrO₆ octahedron]", "I": "6 O at 1.89 Å [IO₆ octahedron]", "O": "1 I at 1.89 Å, 1 Tl at 2.26 Å (I–O–Tl 101°) and 1 Sr at 2.54 Å"}, "lowest_mixture_of_other_formulas": [{"formula": "Tl6IO12", "space_group": "R-3", "share_of_atoms": 0.352, "formation_energy_eV_per_atom": -0.712, "structure_is_from": "Alexandria"}, {"formula": "Sr5I2O12", "space_group": "Pnma", "share_of_atoms": 0.308, "formation_energy_eV_per_atom": -2.079, "structure_is_by_analogy": true}, {"formula": "Sr(IO3)2", "space_group": "P-1", "share_of_atoms": 0.271, "formation_energy_eV_per_atom": -1.135}, {"formula": "O2", "space_group": "C2/m", "share_of_atoms": 0.069, "formation_energy_eV_per_atom": -0.028, "structure_is_from": "the Materials Project"}], "energy_above_that_mixture_meV_per_atom": -8}, "structure": {"cell": {"a": 5.546, "c": 10.319}, "sites": [["Tl", "2c", "1/3", "2/3", 0.25], ["Sr", "2b", 0, 0, 0], ["I", "2d", "2/3", "1/3", 0.25], ["O", "12i", 0.0495, 0.3942, 0.6442]], "relaxed_in": "r²SCAN", "before_relaxation": {"source": "a guess, made by putting other elements into another crystal's structure, and relaxing or resizing it with learned potentials", "space_group": "P-31c", "cell": {"a": 5.55, "c": 10.344}, "sites": [["Tl", "2c", "1/3", "2/3", 0.25], ["Sr", "2b", 0, 0, 0], ["I", "2d", "2/3", "1/3", 0.25], ["O", "12i", 0.0477, 0.394, 0.6433]]}}, "notes_on_the_results": {"notes": ["Through its 6 O, Tl shares edges with 3 I, and corners with 6 Sr. Through its 6 O, Sr shares corners with 6 Tl and 6 I. Through its 6 O, I shares edges with 3 Tl, and corners with 6 Sr.", "The formation energy is relative to hcp Tl, fcc Sr (ferromagnetic in r²SCAN, unlike the real metal; the moments lower that metal by about 8 meV per Sr atom), solid I₂ and O₂ molecules.", "Another structure of this formula, one from Alexandria in space group P312, lies 8 meV per atom above the crystal.", "The relaxed crystal is itself among the listed phases, one built by analogy with a form of SrInIO₆.", "No moments survive from a start with parallel spins.", "The band gap is indirect, from a point near k = (0.66, −0.32, 0.49) to Γ. The least direct gap lies at Γ. Here k is in the reciprocal axes of the conventional cell."]}, "run_times": {"relaxation_and_ground_state": ["The learned potential PET-MAD, first guess at the structure, which DFT may not use (18 atoms): 13 s on 4 vCPUs (Intel Xeon).", "Our DFT code, r²SCAN single point, 3 runs (18 atoms): from 7 s (32 k-points) to 20 s (196 k-points) on 4 vCPUs (Intel Xeon), summing to 46 s.", "Our DFT code, r²SCAN relaxation (18 atoms, 48 k-points, 5 steps): 17 s on 4 vCPUs (Intel Xeon).", "Our DFT code, r²SCAN single point with band energies, 3 runs (18 atoms, 48 k-points): from 10 s (bands at 15 k-points) to 23 s (bands at 21 k-points) on 4 vCPUs (Intel Xeon), summing to 49 s.", "Our DFT code, r²SCAN+SOC single point with band energies (18 atoms, 32 k-points, bands at 9 k-points): 14 s on 16 vCPUs (Intel Xeon).", "Together these used 12 vCPU-minutes."]}}